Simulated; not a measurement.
{"material": "amorphous Al₀.₇Ge₀.₃O₁.₆₅ on GaN", "family": "amorphous insulators on GaN and silicon carbide", "design": {"channel": "GaN", "host": "Al", "guest": "Ge", "share": 0.3, "nitrogen": 0}, "what": "one periodic stack of amorphous Al₀.₇Ge₀.₃O₁.₆₅ and GaN(0001), with two interfaces", "formula": "Al32Ga120Ge14H18N120O85", "method": "Quenched from the melt with the learned potential PET-MAD, and partly relaxed in r²SCAN with the channel's inner planes held. The barriers use this stack's line-up, HSE06 edges for the channel, and dielectric-dependent PBE0 edges for the vibrating glass. The channel is two mirrored halves, whose backs are capped with hydrogen and face each other across a gap.", "check_against_measurements": {"summary": "Barriers for holes were compared with 18 photoemission values from three groups, mostly of simple oxides on GaN. A change of insulator within one group's values was 0.63 eV off, against 1.03 eV for predicting no change, but among the metal oxides alone it was hardly better than predicting no change. Barriers for electrons failed the same check (1.6 eV off, no better than no change), and oxynitrides, the interface's own dipole and the other properties are unchecked.", "properties": {"barrier for holes": {"bar": "missed, with an error in a change of 0.63 eV, where 0.5 was allowed and predicting no change gives 1.03", "least_change_taken_as_resolved": "0.65 eV"}}, "failed": {"barrier for electrons": "an error in a change of 1.63 eV, against a bar of 0.50 and 1.60 for predicting no change"}}, "known_limit": "Against 12 measured cases on GaN and SiC, ten of this method's conduction edges were within about 0.8 eV, as often high as low. MgO's was about 3 eV too low, and that of an oxide of Al and Ti 1.5 eV too high. So a change in the barrier for electrons between insulators was no better than predicting none.", "caveats": ["By our own rule, a cell is partly crystallised if its cations' strongest Bragg peak is over half a perfect crystal's. Glassy ones have 0.15 to 0.4 of it, and some lie between.", "The hybrid's gaps of these glasses can miss those of real films by about 2 eV either way. Silica's is 9.9 eV against a measured 8.9 (Afanas'ev and Stesmans, 2000), and MgO's barriers on GaN are 2.3 eV for holes and 0.1 for electrons, against a measured 1.2 and 2.8 (Supardan and colleagues, 2019)."], "against_photoemission": "This very pair wasn't compared. In the check's Al₂O₃ on GaN, the insulator's conduction edge over the channel's valence edge is 0.13 eV above the median of 3 series of measurements (whose values span 0.8 eV), and the barrier for holes is within 0.1 eV of the median of 2 series of measurements (whose values span 0.8 eV). This design may miss by another amount.", "quench_ps": 13.8, "partly_crystallised": false, "strongest_bragg_peak_of_the_cations": 0.301, "barriers_ev": {"electrons": 1.358, "holes": 2.143}, "r2scan_gap_at_one_k_point_ev": 2.324, "largest_force_left_ev_angstrom": 0.15, "structure_from_learned_potential": {"lattice_angstrom": [[9.567, 5.524, 0.0], [-9.567, 5.524, 0.0], [0.0, 0.0, 47.918]], "sites_fractional": [["Ga", 0.0027, 0.5032, 0.5872], ["Ga", 0.1726, 0.8353, 0.586], ["Ga", 0.0077, 0.0038, 0.5867], ["Ga", 0.1792, 0.3405, 0.5852], ["Ga", 0.3341, 0.6665, 0.5834], ["Ga", 0.3575, 0.1736, 0.5857], ["Ga", 0.5077, 0.507, 0.5865], ["Ga", 0.6619, 0.8475, 0.5838], ["Ga", 0.511, 0.0002, 0.5856], ["Ga", 0.6543, 0.3233, 0.5854], ["Ga", 0.8359, 0.6733, 0.5868], ["Ga", 0.8421, 0.1721, 0.5842], ["N", 0.1639, 0.6655, 0.5715], ["N", 0.3419, 0.001, 0.5728], ["N", 0.1798, 0.168, 0.5735], ["N", 0.3426, 0.5039, 0.5716], ["N", 0.4937, 0.8305, 0.5687], ["N", 0.5046, 0.3437, 0.5701], ["N", 0.6705, 0.6792, 0.5734], ["N", 0.8404, 0.0038, 0.5721], ["N", 0.6745, 0.1696, 0.5716], ["N", 0.8292, 0.4973, 0.575], ["N", 0.0049, 0.8363, 0.5732], ["N", 0.0071, 0.3401, 0.5723], ["Ga", 0.166, 0.6663, 0.5313], ["Ga", 0.3344, 0.9999, 0.5317], ["Ga", 0.1688, 0.1667, 0.5322], ["Ga", 0.335, 0.5004, 0.5313], ["Ga", 0.499, 0.8329, 0.5297], ["Ga", 0.5001, 0.3347, 0.5305], ["Ga", 0.6666, 0.668, 0.5321], ["Ga", 0.8346, 0.0003, 0.5313], ["Ga", 0.6674, 0.1669, 0.5311], ["Ga", 0.8328, 0.4993, 0.5326], ["Ga", 0.0007, 0.8339, 0.532], ["Ga", 0.0012, 0.335, 0.5316], ["N", 0.0, 0.5, 0.518], ["N", 0.1667, 0.8333, 0.518], ["N", 0.0, 0.0, 0.518], ["N", 0.1667, 0.3333, 0.518], ["N", 0.3333, 0.6667, 0.518], ["N", 0.3333, 0.1667, 0.518], ["N", 0.5, 0.5, 0.518], ["N", 0.6667, 0.8333, 0.518], ["N", 0.5, 0.0, 0.518], ["N", 0.6667, 0.3333, 0.518], ["N", 0.8333, 0.6667, 0.518], ["N", 0.8333, 0.1667, 0.518], ["Ga", 0.0, 0.5, 0.4771], ["Ga", 0.1667, 0.8333, 0.4771], ["Ga", 0.0, 0.0, 0.4771], ["Ga", 0.1667, 0.3333, 0.4771], ["Ga", 0.3333, 0.6667, 0.4771], ["Ga", 0.3333, 0.1667, 0.4771], ["Ga", 0.5, 0.5, 0.4771], ["Ga", 0.6667, 0.8333, 0.4771], ["Ga", 0.5, 0.0, 0.4771], ["Ga", 0.6667, 0.3333, 0.4771], ["Ga", 0.8333, 0.6667, 0.4771], ["Ga", 0.8333, 0.1667, 0.4771], ["N", 0.1667, 0.6667, 0.4638], ["N", 0.3333, 1.0, 0.4638], ["N", 0.1667, 0.1667, 0.4638], ["N", 0.3333, 0.5, 0.4638], ["N", 0.5, 0.8333, 0.4638], ["N", 0.5, 0.3333, 0.4638], ["N", 0.6667, 0.6667, 0.4638], ["N", 0.8333, 1.0, 0.4638], ["N", 0.6667, 0.1667, 0.4638], ["N", 0.8333, 0.5, 0.4638], ["N", 0.0, 0.8333, 0.4638], ["N", 1.0, 0.3333, 0.4638], ["Ga", 0.1667, 0.6667, 0.4229], ["Ga", 0.3333, 1.0, 0.4229], ["Ga", 0.1667, 0.1667, 0.4229], ["Ga", 0.3333, 0.5, 0.4229], ["Ga", 0.5, 0.8333, 0.4229], ["Ga", 0.5, 0.3333, 0.4229], ["Ga", 0.6667, 0.6667, 0.4229], ["Ga", 0.8333, 1.0, 0.4229], ["Ga", 0.6667, 0.1667, 0.4229], ["Ga", 0.8333, 0.5, 0.4229], ["Ga", 0.0, 0.8333, 0.4229], ["Ga", 1.0, 0.3333, 0.4229], ["N", 0.0, 0.5, 0.4096], ["N", 0.1667, 0.8333, 0.4096], ["N", 0.0, 0.0, 0.4096], ["N", 0.1667, 0.3333, 0.4096], ["N", 0.3333, 0.6667, 0.4096], ["N", 0.3333, 0.1667, 0.4096], ["N", 0.5, 0.5, 0.4096], ["N", 0.6667, 0.8333, 0.4096], ["N", 0.5, 0.0, 0.4096], ["N", 0.6667, 0.3333, 0.4096], ["N", 0.8333, 0.6667, 0.4096], ["N", 0.8333, 0.1667, 0.4096], ["Ga", 0.0, 0.5, 0.3687], ["Ga", 0.1667, 0.8333, 0.3687], ["Ga", 0.0, 0.0, 0.3687], ["Ga", 0.1667, 0.3333, 0.3687], ["Ga", 0.3333, 0.6667, 0.3687], ["Ga", 0.3333, 0.1667, 0.3687], ["Ga", 0.5, 0.5, 0.3687], ["Ga", 0.6667, 0.8333, 0.3687], ["Ga", 0.5, 0.0, 0.3687], ["Ga", 0.6667, 0.3333, 0.3687], ["Ga", 0.8333, 0.6667, 0.3687], ["Ga", 0.8333, 0.1667, 0.3687], ["N", 0.1667, 0.6667, 0.3554], ["N", 0.3333, 1.0, 0.3554], ["N", 0.1667, 0.1667, 0.3554], ["N", 0.3333, 0.5, 0.3554], ["N", 0.5, 0.8333, 0.3554], ["N", 0.5, 0.3333, 0.3554], ["N", 0.6667, 0.6667, 0.3554], ["N", 0.8333, 1.0, 0.3554], ["N", 0.6667, 0.1667, 0.3554], ["N", 0.8333, 0.5, 0.3554], ["N", 0.0, 0.8333, 0.3554], ["N", 1.0, 0.3333, 0.3554], ["H", 0.3333, 1.0, 0.3341], ["H", 0.1667, 0.1667, 0.3341], ["H", 0.3333, 0.5, 0.3341], ["H", 0.5, 0.8333, 0.3341], ["H", 0.6667, 0.6667, 0.3341], ["H", 0.6667, 0.1667, 0.3341], ["H", 0.8333, 0.5, 0.3341], ["H", 0.0, 0.8333, 0.3341], ["H", 1.0, 0.3333, 0.3341], ["Ga", 0.9973, 0.5042, 0.9959], ["Ga", 0.1704, 0.8351, 0.0031], ["Ga", 0.999, 0.0003, 0.0033], ["Ga", 0.1625, 0.3272, 0.9972], ["Ga", 0.3317, 0.6647, 0.0021], ["Ga", 0.3331, 0.1698, 0.9965], ["Ga", 0.5062, 0.5011, 0.9967], ["Ga", 0.6691, 0.831, 0.0026], ["Ga", 0.5075, 0.0026, 0.0005], ["Ga", 0.667, 0.3332, 0.0], ["Ga", 0.8314, 0.666, 0.0036], ["Ga", 0.833, 0.1698, 0.0013], ["N", 0.1629, 0.6624, 0.0134], ["N", 0.34, 0.0049, 0.0121], ["N", 0.1671, 0.1669, 0.0136], ["N", 0.333, 0.4949, 0.011], ["N", 0.5002, 0.8332, 0.0143], ["N", 0.5001, 0.3332, 0.0124], ["N", 0.6649, 0.6642, 0.0151], ["N", 0.8321, 0.0018, 0.0146], ["N", 0.6673, 0.1667, 0.0144], ["N", 0.8356, 0.5003, 0.0135], ["N", 0.001, 0.8342, 0.0152], ["N", 0.0023, 0.3402, 0.0115], ["Ga", 0.165, 0.6647, 0.0542], ["Ga", 0.3353, 0.0025, 0.0536], ["Ga", 0.1681, 0.1677, 0.0539], ["Ga", 0.3338, 0.4981, 0.0529], ["Ga", 0.5, 0.8338, 0.0546], ["Ga", 0.4998, 0.3335, 0.053], ["Ga", 0.6653, 0.6653, 0.0549], ["Ga", 0.833, 0.0004, 0.0549], ["Ga", 0.6667, 0.1667, 0.0546], ["Ga", 0.8343, 0.4992, 0.054], ["Ga", 0.9999, 0.8335, 0.0552], ["Ga", 0.0016, 0.3356, 0.053], ["N", 0.0, 0.5, 0.0676], ["N", 0.1667, 0.8333, 0.0676], ["N", 0.0, 0.0, 0.0676], ["N", 0.1667, 0.3333, 0.0676], ["N", 0.3333, 0.6667, 0.0676], ["N", 0.3333, 0.1667, 0.0676], ["N", 0.5, 0.5, 0.0676], ["N", 0.6667, 0.8333, 0.0676], ["N", 0.5, 0.0, 0.0676], ["N", 0.6667, 0.3333, 0.0676], ["N", 0.8333, 0.6667, 0.0676], ["N", 0.8333, 0.1667, 0.0676], ["Ga", 0.0, 0.5, 0.1084], ["Ga", 0.1667, 0.8333, 0.1084], ["Ga", 0.0, 0.0, 0.1084], ["Ga", 0.1667, 0.3333, 0.1084], ["Ga", 0.3333, 0.6667, 0.1084], ["Ga", 0.3333, 0.1667, 0.1084], ["Ga", 0.5, 0.5, 0.1084], ["Ga", 0.6667, 0.8333, 0.1084], ["Ga", 0.5, 0.0, 0.1084], ["Ga", 0.6667, 0.3333, 0.1084], ["Ga", 0.8333, 0.6667, 0.1084], ["Ga", 0.8333, 0.1667, 0.1084], ["N", 0.1667, 0.6667, 0.1218], ["N", 0.3333, 1.0, 0.1218], ["N", 0.1667, 0.1667, 0.1218], ["N", 0.3333, 0.5, 0.1218], ["N", 0.5, 0.8333, 0.1218], ["N", 0.5, 0.3333, 0.1218], ["N", 0.6667, 0.6667, 0.1218], ["N", 0.8333, 1.0, 0.1218], ["N", 0.6667, 0.1667, 0.1218], ["N", 0.8333, 0.5, 0.1218], ["N", 0.0, 0.8333, 0.1218], ["N", 1.0, 0.3333, 0.1218], ["Ga", 0.1667, 0.6667, 0.1626], ["Ga", 0.3333, 1.0, 0.1626], ["Ga", 0.1667, 0.1667, 0.1626], ["Ga", 0.3333, 0.5, 0.1626], ["Ga", 0.5, 0.8333, 0.1626], ["Ga", 0.5, 0.3333, 0.1626], ["Ga", 0.6667, 0.6667, 0.1626], ["Ga", 0.8333, 1.0, 0.1626], ["Ga", 0.6667, 0.1667, 0.1626], ["Ga", 0.8333, 0.5, 0.1626], ["Ga", 0.0, 0.8333, 0.1626], ["Ga", 1.0, 0.3333, 0.1626], ["N", 0.0, 0.5, 0.176], ["N", 0.1667, 0.8333, 0.176], ["N", 0.0, 0.0, 0.176], ["N", 0.1667, 0.3333, 0.176], ["N", 0.3333, 0.6667, 0.176], ["N", 0.3333, 0.1667, 0.176], ["N", 0.5, 0.5, 0.176], ["N", 0.6667, 0.8333, 0.176], ["N", 0.5, 0.0, 0.176], ["N", 0.6667, 0.3333, 0.176], ["N", 0.8333, 0.6667, 0.176], ["N", 0.8333, 0.1667, 0.176], ["Ga", 0.0, 0.5, 0.2168], ["Ga", 0.1667, 0.8333, 0.2168], ["Ga", 0.0, 0.0, 0.2168], ["Ga", 0.1667, 0.3333, 0.2168], ["Ga", 0.3333, 0.6667, 0.2168], ["Ga", 0.3333, 0.1667, 0.2168], ["Ga", 0.5, 0.5, 0.2168], ["Ga", 0.6667, 0.8333, 0.2168], ["Ga", 0.5, 0.0, 0.2168], ["Ga", 0.6667, 0.3333, 0.2168], ["Ga", 0.8333, 0.6667, 0.2168], ["Ga", 0.8333, 0.1667, 0.2168], ["N", 0.1667, 0.6667, 0.2302], ["N", 0.3333, 1.0, 0.2302], ["N", 0.1667, 0.1667, 0.2302], ["N", 0.3333, 0.5, 0.2302], ["N", 0.5, 0.8333, 0.2302], ["N", 0.5, 0.3333, 0.2302], ["N", 0.6667, 0.6667, 0.2302], ["N", 0.8333, 1.0, 0.2302], ["N", 0.6667, 0.1667, 0.2302], ["N", 0.8333, 0.5, 0.2302], ["N", 0.0, 0.8333, 0.2302], ["N", 1.0, 0.3333, 0.2302], ["H", 0.3333, 1.0, 0.2514], ["H", 0.1667, 0.1667, 0.2514], ["H", 0.3333, 0.5, 0.2514], ["H", 0.5, 0.8333, 0.2514], ["H", 0.6667, 0.6667, 0.2514], ["H", 0.6667, 0.1667, 0.2514], ["H", 0.8333, 0.5, 0.2514], ["H", 0.0, 0.8333, 0.2514], ["H", 1.0, 0.3333, 0.2514], ["O", 0.3727, 0.9842, 0.876], ["Al", 0.5779, 0.2354, 0.6493], ["Al", 0.9143, 0.4656, 0.6576], ["O", 0.4954, 0.2679, 0.6753], ["Al", 0.4658, 0.2627, 0.71], ["Al", 0.9803, 0.6934, 0.8431], ["O", 0.1904, 0.8467, 0.7195], ["O", 0.5507, 0.5277, 0.8725], ["O", 0.2548, 0.1581, 0.8691], ["Al", 0.9548, 0.4212, 0.8023], ["Ge", 0.7661, 0.5202, 0.8112], ["O", 0.2218, 0.5993, 0.8207], ["O", 0.9737, 0.9765, 0.9645], ["O", 0.1977, 0.8349, 0.6236], ["O", 0.9532, 0.5571, 0.8208], ["O", 0.538, 0.2939, 0.884], ["O", 0.3002, 0.1701, 0.7218], ["O", 0.5352, 0.4839, 0.6238], ["O", 0.5589, 0.04, 0.9092], ["Al", 0.222, 0.98, 0.86], ["Al", 0.9928, 0.8351, 0.9532], ["O", 0.1421, 0.8278, 0.9656], ["Al", 0.3002, 0.7589, 0.8386], ["Al", 0.9316, 0.967, 0.6586], ["O", 0.3218, 0.1829, 0.9594], ["O", 0.3708, 0.5221, 0.7824], ["O", 0.1758, 0.3466, 0.6224], ["O", 0.8335, 0.9763, 0.8179], ["Ge", 0.856, 0.6979, 0.6923], ["O", 0.0881, 0.3261, 0.7216], ["Ge", 0.2561, 0.2098, 0.814], ["O", 0.4122, 0.7472, 0.8649], ["O", 0.5739, 0.6785, 0.8236], ["O", 0.1609, 0.7958, 0.8489], ["Al", 0.7532, 0.7947, 0.8126], ["O", 0.6904, 0.598, 0.6771], ["Al", 0.4112, 0.8479, 0.8957], ["O", 0.1294, 0.2769, 0.9595], ["O", 0.5601, 0.9948, 0.9608], ["O", 0.8397, 0.6827, 0.9652], ["Al", 0.124, 0.6955, 0.6985], ["O", 0.8512, 0.3279, 0.7413], ["O", 0.0418, 0.7446, 0.7717], ["Ge", 0.7868, 0.1321, 0.7424], ["Al", 0.6959, 0.6106, 0.9411], ["O", 0.331, 0.3549, 0.908], ["O", 0.631, 0.117, 0.6586], ["Al", 0.9218, 0.7733, 0.8952], ["O", 0.7846, 0.3897, 0.789], ["O", 0.9505, 0.6071, 0.6827], ["O", 0.6278, 0.5105, 0.7927], ["O", 0.3354, 0.7031, 0.9642], ["O", 0.9876, 0.1611, 0.8666], ["O", 0.059, 0.0002, 0.7605], ["O", 0.7061, 0.3201, 0.9643], ["Ge", 0.1972, 0.7968, 0.7535], ["Al", 0.3977, 0.34, 0.8766], ["O", 0.7902, 0.2817, 0.9167], ["Al", 0.4812, 0.5088, 0.8063], ["O", 0.4024, 0.8958, 0.8164], ["O", 0.8737, 0.2656, 0.8221], ["O", 0.8485, 0.1644, 0.963], ["O", 0.3192, 0.231, 0.7806], ["Al", 0.5467, 0.6882, 0.8602], ["Al", 0.2504, 0.2526, 0.9367], ["O", 0.0092, 0.0353, 0.6247], ["O", 0.3745, 0.3666, 0.8322], ["O", 0.0837, 0.4559, 0.7762], ["Al", 0.6749, 0.287, 0.7585], ["Ge", 0.6889, 0.5494, 0.6422], ["O", 0.3053, 0.9851, 0.7676], ["O", 0.6109, 0.9485, 0.6125], ["O", 0.9444, 0.3476, 0.6742], ["Al", 0.9292, 0.1428, 0.8335], ["O", 0.5438, 0.5163, 0.9597], ["Al", 0.2415, 0.1057, 0.7537], ["O", 0.6476, 0.1399, 0.8551], ["Al", 0.9406, 0.8113, 0.7562], ["Al", 0.7116, 0.8687, 0.9056], ["O", 0.8225, 0.8326, 0.7781], ["Al", 0.9704, 0.2317, 0.6942], ["Ge", 0.7108, 0.04, 0.642], ["O", 0.5902, 0.3335, 0.7356], ["O", 0.8544, 0.7099, 0.7278], ["Ge", 0.2651, 0.5912, 0.7862], ["O", 0.8026, 0.0324, 0.9218], ["O", 0.2735, 0.0562, 0.8237], ["O", 0.335, 0.6713, 0.6211], ["O", 0.2229, 0.69, 0.6719], ["O", 0.5144, 0.2014, 0.6138], ["O", 0.0286, 0.5406, 0.6272], ["O", 0.2633, 0.7567, 0.9149], ["Al", 0.6894, 0.4799, 0.8788], ["O", 0.7365, 0.5045, 0.9179], ["O", 0.9636, 0.859, 0.6781], ["Ge", 0.543, 0.1372, 0.8815], ["O", 0.8211, 0.0924, 0.7101], ["O", 0.8697, 0.6294, 0.873], ["O", 0.1045, 0.5965, 0.7289], ["O", 0.0213, 0.1469, 0.6701], ["O", 0.9958, 0.5365, 0.9543], ["O", 0.8656, 0.1803, 0.6237], ["Ge", 0.5029, 0.8113, 0.9518], ["Al", 0.0849, 0.1043, 0.8831], ["O", 0.086, 0.1158, 0.9193], ["O", 0.5538, 0.1831, 0.8015], ["Ge", 0.2058, 0.6912, 0.6366], ["O", 0.3094, 0.7389, 0.7663], ["O", 0.7391, 0.4112, 0.6443], ["O", 0.6304, 0.1084, 0.7549], ["O", 0.702, 0.407, 0.8414], ["O", 0.0778, 0.1606, 0.8111], ["O", 0.6444, 0.801, 0.9646], ["O", 0.8466, 0.7059, 0.8233], ["O", 0.7852, 0.7665, 0.9173], ["Ge", 0.7128, 0.1243, 0.9355], ["Al", 0.9417, 0.0243, 0.7838], ["O", 0.0407, 0.9216, 0.8744], ["Al", 0.0354, 0.2078, 0.6359], ["Al", 0.9678, 0.1167, 0.945], ["Al", 0.1336, 0.7082, 0.9389], ["O", 0.5297, 0.8004, 0.9157], ["O", 0.8922, 0.1341, 0.769], ["Ge", 0.0353, 0.4258, 0.7386], ["Ge", 0.3943, 0.0289, 0.8003], ["Al", 0.8169, 0.4231, 0.938], ["O", 0.7575, 0.9277, 0.6565], ["Al", 0.6952, 0.2474, 0.8263], ["O", 0.0245, 0.7702, 0.9219], ["O", 0.8309, 0.6849, 0.6249], ["O", 0.7003, 0.8307, 0.8709]]}, "structure_after_r2scan": {"lattice_angstrom": [[9.567, 5.524, 0.0], [-9.567, 5.524, 0.0], [0.0, 0.0, 47.918]], "sites_fractional": [["Ga", 0.9993, 0.501, 0.5872], ["Ga", 0.1702, 0.8332, 0.5862], ["Ga", 0.0052, 0.0023, 0.5867], ["Ga", 0.1761, 0.3384, 0.5853], ["Ga", 0.3315, 0.6646, 0.5836], ["Ga", 0.3547, 0.1718, 0.5859], ["Ga", 0.505, 0.5048, 0.5861], ["Ga", 0.66, 0.8451, 0.5836], ["Ga", 0.508, 0.9967, 0.585], ["Ga", 0.651, 0.3212, 0.5857], ["Ga", 0.8336, 0.6714, 0.5867], ["Ga", 0.839, 0.1703, 0.5842], ["N", 0.1613, 0.6635, 0.5716], ["N", 0.3395, 0.9991, 0.5729], ["N", 0.1777, 0.1666, 0.5737], ["N", 0.3396, 0.502, 0.5717], ["N", 0.4914, 0.8276, 0.5685], ["N", 0.5023, 0.3416, 0.57], ["N", 0.6685, 0.6772, 0.5732], ["N", 0.8381, 0.0025, 0.572], ["N", 0.6713, 0.1678, 0.5717], ["N", 0.8265, 0.4954, 0.575], ["N", 0.003, 0.835, 0.5733], ["N", 0.0044, 0.3382, 0.5723], ["Ga", 0.1657, 0.6661, 0.5314], ["Ga", 0.3341, 0.9997, 0.5318], ["Ga", 0.1688, 0.1667, 0.5323], ["Ga", 0.3347, 0.5003, 0.5314], ["Ga", 0.4986, 0.8325, 0.5296], ["Ga", 0.4999, 0.3345, 0.5305], ["Ga", 0.6664, 0.6679, 0.532], ["Ga", 0.8343, 0.0002, 0.5313], ["Ga", 0.6673, 0.167, 0.5311], ["Ga", 0.8324, 0.499, 0.5327], ["Ga", 0.0005, 0.8338, 0.5321], ["Ga", 0.0009, 0.3349, 0.5316], ["N", 0.0, 0.5, 0.518], ["N", 0.1667, 0.8333, 0.518], ["N", 0.0, 0.0, 0.518], ["N", 0.1667, 0.3333, 0.518], ["N", 0.3333, 0.6667, 0.518], ["N", 0.3333, 0.1667, 0.518], ["N", 0.5, 0.5, 0.518], ["N", 0.6667, 0.8333, 0.518], ["N", 0.5, 0.0, 0.518], ["N", 0.6667, 0.3333, 0.518], ["N", 0.8333, 0.6667, 0.518], ["N", 0.8333, 0.1667, 0.518], ["Ga", 0.0, 0.5, 0.4771], ["Ga", 0.1667, 0.8333, 0.4771], ["Ga", 0.0, 0.0, 0.4771], ["Ga", 0.1667, 0.3333, 0.4771], ["Ga", 0.3333, 0.6667, 0.4771], ["Ga", 0.3333, 0.1667, 0.4771], ["Ga", 0.5, 0.5, 0.4771], ["Ga", 0.6667, 0.8333, 0.4771], ["Ga", 0.5, 0.0, 0.4771], ["Ga", 0.6667, 0.3333, 0.4771], ["Ga", 0.8333, 0.6667, 0.4771], ["Ga", 0.8333, 0.1667, 0.4771], ["N", 0.1667, 0.6667, 0.4638], ["N", 0.3333, 1.0, 0.4638], ["N", 0.1667, 0.1667, 0.4638], ["N", 0.3333, 0.5, 0.4638], ["N", 0.5, 0.8333, 0.4638], ["N", 0.5, 0.3333, 0.4638], ["N", 0.6667, 0.6667, 0.4638], ["N", 0.8333, 1.0, 0.4638], ["N", 0.6667, 0.1667, 0.4638], ["N", 0.8333, 0.5, 0.4638], ["N", 0.0, 0.8333, 0.4638], ["N", 1.0, 0.3333, 0.4638], ["Ga", 0.1667, 0.6667, 0.4229], ["Ga", 0.3333, 1.0, 0.4229], ["Ga", 0.1667, 0.1667, 0.4229], ["Ga", 0.3333, 0.5, 0.4229], ["Ga", 0.5, 0.8333, 0.4229], ["Ga", 0.5, 0.3333, 0.4229], ["Ga", 0.6667, 0.6667, 0.4229], ["Ga", 0.8333, 1.0, 0.4229], ["Ga", 0.6667, 0.1667, 0.4229], ["Ga", 0.8333, 0.5, 0.4229], ["Ga", 0.0, 0.8333, 0.4229], ["Ga", 1.0, 0.3333, 0.4229], ["N", 0.0, 0.5, 0.4096], ["N", 0.1667, 0.8333, 0.4096], ["N", 0.0, 0.0, 0.4096], ["N", 0.1667, 0.3333, 0.4096], ["N", 0.3333, 0.6667, 0.4096], ["N", 0.3333, 0.1667, 0.4096], ["N", 0.5, 0.5, 0.4096], ["N", 0.6667, 0.8333, 0.4096], ["N", 0.5, 0.0, 0.4096], ["N", 0.6667, 0.3333, 0.4096], ["N", 0.8333, 0.6667, 0.4096], ["N", 0.8333, 0.1667, 0.4096], ["Ga", 0.0, 0.5, 0.3687], ["Ga", 0.1667, 0.8333, 0.3687], ["Ga", 0.0, 0.0, 0.3687], ["Ga", 0.1667, 0.3333, 0.3687], ["Ga", 0.3333, 0.6667, 0.3687], ["Ga", 0.3333, 0.1667, 0.3687], ["Ga", 0.5, 0.5, 0.3687], ["Ga", 0.6667, 0.8333, 0.3687], ["Ga", 0.5, 0.0, 0.3687], ["Ga", 0.6667, 0.3333, 0.3687], ["Ga", 0.8333, 0.6667, 0.3687], ["Ga", 0.8333, 0.1667, 0.3687], ["N", 0.1667, 0.6667, 0.3554], ["N", 0.3333, 1.0, 0.3554], ["N", 0.1667, 0.1667, 0.3554], ["N", 0.3333, 0.5, 0.3554], ["N", 0.5, 0.8333, 0.3554], ["N", 0.5, 0.3333, 0.3554], ["N", 0.6667, 0.6667, 0.3554], ["N", 0.8333, 1.0, 0.3554], ["N", 0.6667, 0.1667, 0.3554], ["N", 0.8333, 0.5, 0.3554], ["N", 0.0, 0.8333, 0.3554], ["N", 1.0, 0.3333, 0.3554], ["H", 0.3333, 1.0, 0.3341], ["H", 0.1667, 0.1667, 0.3341], ["H", 0.3333, 0.5, 0.3341], ["H", 0.5, 0.8333, 0.3341], ["H", 0.6667, 0.6667, 0.3341], ["H", 0.6667, 0.1667, 0.3341], ["H", 0.8333, 0.5, 0.3341], ["H", 0.0, 0.8333, 0.3341], ["H", 1.0, 0.3333, 0.3341], ["Ga", 0.9949, 0.5027, 0.9962], ["Ga", 0.1686, 0.8341, 0.003], ["Ga", 0.9973, 0.9995, 0.0033], ["Ga", 0.1599, 0.3254, 0.9972], ["Ga", 0.3294, 0.6634, 0.0023], ["Ga", 0.3315, 0.1697, 0.9964], ["Ga", 0.5036, 0.5003, 0.9968], ["Ga", 0.6672, 0.8304, 0.0026], ["Ga", 0.5055, 0.0019, 0.0005], ["Ga", 0.6647, 0.3318, 0.0003], ["Ga", 0.8289, 0.6644, 0.0037], ["Ga", 0.831, 0.1686, 0.0011], ["N", 0.161, 0.6617, 0.0134], ["N", 0.3381, 0.0042, 0.0119], ["N", 0.1655, 0.1659, 0.0136], ["N", 0.3306, 0.4938, 0.011], ["N", 0.4985, 0.8328, 0.0143], ["N", 0.4983, 0.3326, 0.0124], ["N", 0.663, 0.6637, 0.0151], ["N", 0.8307, 0.0013, 0.0145], ["N", 0.6658, 0.1655, 0.0144], ["N", 0.8337, 0.4992, 0.0135], ["N", 0.9992, 0.8331, 0.0151], ["N", 0.0001, 0.3387, 0.0114], ["Ga", 0.1647, 0.6647, 0.0542], ["Ga", 0.3352, 0.0025, 0.0535], ["Ga", 0.1679, 0.1677, 0.0539], ["Ga", 0.3333, 0.4977, 0.0529], ["Ga", 0.4999, 0.8339, 0.0547], ["Ga", 0.4995, 0.3334, 0.0531], ["Ga", 0.6651, 0.6653, 0.0549], ["Ga", 0.8328, 0.0004, 0.0549], ["Ga", 0.6665, 0.1666, 0.0546], ["Ga", 0.8341, 0.4992, 0.0541], ["Ga", 0.9997, 0.8334, 0.0552], ["Ga", 0.0012, 0.3354, 0.0531], ["N", 0.0, 0.5, 0.0676], ["N", 0.1667, 0.8333, 0.0676], ["N", 0.0, 0.0, 0.0676], ["N", 0.1667, 0.3333, 0.0676], ["N", 0.3333, 0.6667, 0.0676], ["N", 0.3333, 0.1667, 0.0676], ["N", 0.5, 0.5, 0.0676], ["N", 0.6667, 0.8333, 0.0676], ["N", 0.5, 0.0, 0.0676], ["N", 0.6667, 0.3333, 0.0676], ["N", 0.8333, 0.6667, 0.0676], ["N", 0.8333, 0.1667, 0.0676], ["Ga", 0.0, 0.5, 0.1084], ["Ga", 0.1667, 0.8333, 0.1084], ["Ga", 0.0, 0.0, 0.1084], ["Ga", 0.1667, 0.3333, 0.1084], ["Ga", 0.3333, 0.6667, 0.1084], ["Ga", 0.3333, 0.1667, 0.1084], ["Ga", 0.5, 0.5, 0.1084], ["Ga", 0.6667, 0.8333, 0.1084], ["Ga", 0.5, 0.0, 0.1084], ["Ga", 0.6667, 0.3333, 0.1084], ["Ga", 0.8333, 0.6667, 0.1084], ["Ga", 0.8333, 0.1667, 0.1084], ["N", 0.1667, 0.6667, 0.1218], ["N", 0.3333, 1.0, 0.1218], ["N", 0.1667, 0.1667, 0.1218], ["N", 0.3333, 0.5, 0.1218], ["N", 0.5, 0.8333, 0.1218], ["N", 0.5, 0.3333, 0.1218], ["N", 0.6667, 0.6667, 0.1218], ["N", 0.8333, 1.0, 0.1218], ["N", 0.6667, 0.1667, 0.1218], ["N", 0.8333, 0.5, 0.1218], ["N", 0.0, 0.8333, 0.1218], ["N", 1.0, 0.3333, 0.1218], ["Ga", 0.1667, 0.6667, 0.1626], ["Ga", 0.3333, 1.0, 0.1626], ["Ga", 0.1667, 0.1667, 0.1626], ["Ga", 0.3333, 0.5, 0.1626], ["Ga", 0.5, 0.8333, 0.1626], ["Ga", 0.5, 0.3333, 0.1626], ["Ga", 0.6667, 0.6667, 0.1626], ["Ga", 0.8333, 1.0, 0.1626], ["Ga", 0.6667, 0.1667, 0.1626], ["Ga", 0.8333, 0.5, 0.1626], ["Ga", 0.0, 0.8333, 0.1626], ["Ga", 1.0, 0.3333, 0.1626], ["N", 0.0, 0.5, 0.176], ["N", 0.1667, 0.8333, 0.176], ["N", 0.0, 0.0, 0.176], ["N", 0.1667, 0.3333, 0.176], ["N", 0.3333, 0.6667, 0.176], ["N", 0.3333, 0.1667, 0.176], ["N", 0.5, 0.5, 0.176], ["N", 0.6667, 0.8333, 0.176], ["N", 0.5, 0.0, 0.176], ["N", 0.6667, 0.3333, 0.176], ["N", 0.8333, 0.6667, 0.176], ["N", 0.8333, 0.1667, 0.176], ["Ga", 0.0, 0.5, 0.2168], ["Ga", 0.1667, 0.8333, 0.2168], ["Ga", 0.0, 0.0, 0.2168], ["Ga", 0.1667, 0.3333, 0.2168], ["Ga", 0.3333, 0.6667, 0.2168], ["Ga", 0.3333, 0.1667, 0.2168], ["Ga", 0.5, 0.5, 0.2168], ["Ga", 0.6667, 0.8333, 0.2168], ["Ga", 0.5, 0.0, 0.2168], ["Ga", 0.6667, 0.3333, 0.2168], ["Ga", 0.8333, 0.6667, 0.2168], ["Ga", 0.8333, 0.1667, 0.2168], ["N", 0.1667, 0.6667, 0.2302], ["N", 0.3333, 1.0, 0.2302], ["N", 0.1667, 0.1667, 0.2302], ["N", 0.3333, 0.5, 0.2302], ["N", 0.5, 0.8333, 0.2302], ["N", 0.5, 0.3333, 0.2302], ["N", 0.6667, 0.6667, 0.2302], ["N", 0.8333, 1.0, 0.2302], ["N", 0.6667, 0.1667, 0.2302], ["N", 0.8333, 0.5, 0.2302], ["N", 0.0, 0.8333, 0.2302], ["N", 1.0, 0.3333, 0.2302], ["H", 0.3333, 1.0, 0.2514], ["H", 0.1667, 0.1667, 0.2514], ["H", 0.3333, 0.5, 0.2514], ["H", 0.5, 0.8333, 0.2514], ["H", 0.6667, 0.6667, 0.2514], ["H", 0.6667, 0.1667, 0.2514], ["H", 0.8333, 0.5, 0.2514], ["H", 0.0, 0.8333, 0.2514], ["H", 1.0, 0.3333, 0.2514], ["O", 0.3559, 0.9737, 0.8768], ["Al", 0.5699, 0.2309, 0.65], ["Al", 0.905, 0.4609, 0.6576], ["O", 0.4895, 0.2584, 0.6773], ["Al", 0.449, 0.2437, 0.7115], ["Al", 0.965, 0.6827, 0.8431], ["O", 0.1797, 0.8321, 0.7198], ["O", 0.5371, 0.5183, 0.8724], ["O", 0.2405, 0.1487, 0.8684], ["Al", 0.9392, 0.4078, 0.8036], ["Ge", 0.7499, 0.5083, 0.812], ["O", 0.2061, 0.5865, 0.8213], ["O", 0.9667, 0.9713, 0.9646], ["O", 0.1898, 0.8282, 0.6239], ["O", 0.9379, 0.5467, 0.8209], ["O", 0.5234, 0.2846, 0.8844], ["O", 0.2802, 0.1551, 0.7218], ["O", 0.5289, 0.4835, 0.6236], ["O", 0.5506, 0.0328, 0.9083], ["Al", 0.2071, 0.9688, 0.8603], ["Al", 0.9864, 0.8303, 0.9535], ["O", 0.1356, 0.8225, 0.9655], ["Al", 0.2843, 0.7467, 0.839], ["Al", 0.9247, 0.9629, 0.6583], ["O", 0.3168, 0.181, 0.9593], ["O", 0.3523, 0.5074, 0.7829], ["O", 0.1697, 0.3425, 0.6224], ["O", 0.816, 0.9635, 0.8183], ["Ge", 0.8479, 0.6946, 0.6921], ["O", 0.0662, 0.3115, 0.7227], ["Ge", 0.2396, 0.1967, 0.8146], ["O", 0.3984, 0.7379, 0.8651], ["O", 0.5563, 0.6665, 0.8238], ["O", 0.1457, 0.785, 0.8488], ["Al", 0.7358, 0.7823, 0.813], ["O", 0.6828, 0.5968, 0.6766], ["Al", 0.3995, 0.8394, 0.896], ["O", 0.1212, 0.2712, 0.9596], ["O", 0.5532, 0.9921, 0.9603], ["O", 0.8325, 0.6786, 0.9651], ["Al", 0.1117, 0.6808, 0.6989], ["O", 0.8264, 0.308, 0.744], ["O", 0.0238, 0.7298, 0.7719], ["Ge", 0.7678, 0.1149, 0.7426], ["Al", 0.6883, 0.6054, 0.9413], ["O", 0.3155, 0.3461, 0.9074], ["O", 0.6224, 0.1108, 0.6583], ["Al", 0.9102, 0.764, 0.8955], ["O", 0.7634, 0.3681, 0.7917], ["O", 0.9409, 0.6034, 0.6822], ["O", 0.6106, 0.4956, 0.7935], ["O", 0.3309, 0.7001, 0.9644], ["O", 0.9713, 0.1478, 0.8672], ["O", 0.0426, 0.9862, 0.7613], ["O", 0.6978, 0.3169, 0.9643], ["Ge", 0.18, 0.7837, 0.7541], ["Al", 0.3841, 0.3309, 0.8764], ["O", 0.7821, 0.2762, 0.9166], ["Al", 0.4647, 0.4963, 0.8065], ["O", 0.386, 0.8814, 0.8162], ["O", 0.8588, 0.252, 0.8233], ["O", 0.8407, 0.1587, 0.9626], ["O", 0.3011, 0.217, 0.7812], ["Al", 0.5315, 0.678, 0.8605], ["Al", 0.241, 0.2469, 0.9368], ["O", 0.0042, 0.0326, 0.6247], ["O", 0.3588, 0.355, 0.8323], ["O", 0.0648, 0.4424, 0.777], ["Al", 0.6412, 0.2515, 0.7625], ["Ge", 0.6824, 0.5473, 0.6419], ["O", 0.2859, 0.9703, 0.7679], ["O", 0.6069, 0.9455, 0.6121], ["O", 0.9304, 0.3424, 0.6752], ["Al", 0.9123, 0.1284, 0.8342], ["O", 0.5351, 0.5147, 0.9596], ["Al", 0.2235, 0.0943, 0.754], ["O", 0.6203, 0.1251, 0.8533], ["Al", 0.9236, 0.7978, 0.7567], ["Al", 0.7005, 0.8614, 0.9053], ["O", 0.8056, 0.818, 0.7787], ["Al", 0.9535, 0.2229, 0.6944], ["Ge", 0.7038, 0.0352, 0.6419], ["O", 0.5627, 0.3019, 0.7388], ["O", 0.8404, 0.7038, 0.7275], ["Ge", 0.2464, 0.5763, 0.7866], ["O", 0.7933, 0.0253, 0.9214], ["O", 0.2602, 0.0442, 0.8239], ["O", 0.3294, 0.6686, 0.6213], ["O", 0.2118, 0.6777, 0.6723], ["O", 0.5084, 0.2018, 0.6143], ["O", 0.0211, 0.5339, 0.6274], ["O", 0.2512, 0.7464, 0.9147], ["Al", 0.6755, 0.4708, 0.8792], ["O", 0.7261, 0.4973, 0.918], ["O", 0.9566, 0.8565, 0.6784], ["Ge", 0.5261, 0.127, 0.8812], ["O", 0.8019, 0.083, 0.7096], ["O", 0.8565, 0.6201, 0.8733], ["O", 0.0771, 0.577, 0.729], ["O", 0.0095, 0.1425, 0.6703], ["O", 0.988, 0.5311, 0.9542], ["O", 0.8598, 0.177, 0.6238], ["Ge", 0.4978, 0.8082, 0.952], ["Al", 0.0728, 0.0957, 0.8834], ["O", 0.0768, 0.1081, 0.9195], ["O", 0.5366, 0.1691, 0.7996], ["Ge", 0.1984, 0.685, 0.6369], ["O", 0.2894, 0.7214, 0.7661], ["O", 0.7303, 0.4074, 0.6442], ["O", 0.6083, 0.0784, 0.7558], ["O", 0.6855, 0.3961, 0.8423], ["O", 0.061, 0.1456, 0.8119], ["O", 0.6406, 0.8005, 0.9646], ["O", 0.8293, 0.6941, 0.8239], ["O", 0.7729, 0.7583, 0.9169], ["Ge", 0.7048, 0.1181, 0.9351], ["Al", 0.9245, 0.0095, 0.7845], ["O", 0.0277, 0.9126, 0.8746], ["Al", 0.0296, 0.2041, 0.6361], ["Al", 0.959, 0.1099, 0.9451], ["Al", 0.124, 0.7014, 0.9389], ["O", 0.5197, 0.7939, 0.9158], ["O", 0.8753, 0.1161, 0.7687], ["Ge", 0.0091, 0.4085, 0.7396], ["Ge", 0.3757, 0.0132, 0.8003], ["Al", 0.8089, 0.4174, 0.9381], ["O", 0.7503, 0.9215, 0.6557], ["Al", 0.6802, 0.2392, 0.8256], ["O", 0.0145, 0.7638, 0.922], ["O", 0.8254, 0.6821, 0.6248], ["O", 0.6849, 0.8215, 0.8706]]}, "definitions": "The barrier for holes is the channel's valence edge less the insulator's, and that for electrons is the insulator's conduction edge less the channel's. By our own rule, the glass's valence edge passes over one filled level for every 20 anions, which in oxides usually puts it 0.2 to 0.7 eV under the highest, and with nitrogen can put it further. Its conduction edge passes over up to as many empty levels that are spread over fewer than ten atoms.", "run_times": ["r²SCAN and HSE06 on the channel's crystal (4 atoms): 11 s on 16 vCPUs (Intel Xeon).", "melt, quench and vibrations of the glass with PET-MAD, 6 runs (122 atoms): 4,022 to 5,899 s each on 4 vCPUs (AMD EPYC).", "r²SCAN relaxation of the glass in the DFT code, 5 runs (122 atoms): 102 to 635 s each on 16 vCPUs (AMD EPYC, Intel Xeon).", "levels of the glass in the DFT code, once with HSE06 and twice with dielectric-dependent PBE0, 5 runs (122 atoms): 272 to 422 s each on 16 vCPUs (AMD EPYC).", "r²SCAN relaxation of the glass in the DFT code, with no result: 557 s on 16 vCPUs (Intel Xeon).", "melt and quench of the insulator on the channel with PET-MAD, 10 runs (299 atoms): 1,350 to 2,890 s each on 16 vCPUs (AMD EPYC).", "r²SCAN relaxation of the stack in the DFT code, 10 runs (389 atoms): 254 to 959 s each on 16 vCPUs (AMD EPYC, Intel Xeon)."]}